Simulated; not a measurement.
{"formula": "LaP", "space_group": "Fm-3m", "property": "point defect", "of": {"defect": "Hf on La's site"}, "method": {"name": "r²SCAN+rVV10 supercell at one k-point, searched from several starting structures in PBEsol, corrected for its size, and set against HSE06's band edges", "program": "VASP 6.6.1, with our DFT code for the band edges and the permittivity, and pydefect 0.10.1 for the correction", "known_error": "Twenty donors' levels were 0.15 eV from measured ones on average, but the seven deeper than 0.1 eV were 0.4 off and the worst 1.4; formation energies were 0.5 eV off for Schottky and Frenkel pairs, nearly all in halides, and a like calculation of neutral oxygen vacancies was 0.8 eV off; those tests had no host whose gap r²SCAN closes."}, "caution": "The crystal's structure or ground state is in some doubt; see the notes after the results.", "values": {"host_band_gap_eV": 0.13, "stable_charges": [1, 0], "transition_levels": [{"charges": "+1/0", "above_valence_band_eV": 0.12, "below_conduction_band_eV": 0.0, "kind": "shallow donor"}], "formation_energy_with_fermi_level_at_valence_band_top_eV": {"+1": 0.25, "0": 0.37}, "formation_energy_with_fermi_level_in_mid_gap_eV": 0.31, "growth_for_these_energies": {"favours_the_defect": "most", "chemical_potentials_from_elements_at_0_K_eV": {"Hf": -0.6, "La": -1.32}, "in_equilibrium_with": ["solid HfP from the Materials Project"]}}, "structure": {"cell": {"a": 6.05}, "sites": [["La", "4a", 0, 0, 0], ["P", "4b", 0.5, 0.5, 0.5]], "relaxed_in": "r²SCAN+rVV10", "starting_structure": "a measured one from the Crystallography Open Database"}, "ground_state": {"method": "r²SCAN+rVV10", "program": "our DFT code", "energy_above_hull_meV_per_atom": 0, "magnetic_order": "none"}, "notes_on_the_results": {"notes": ["Charges from +1 to −1 were calculated, in a supercell of 54 atoms whose images lie 12.8 Å apart. There, at one mean-value k-point, away from Γ, VASP relaxed seven defect structures with PBEsol, and then, with r²SCAN+rVV10, the best at each charge that the defect held. A relaxation stops, often at its first step in the second functional, once it is predicted to gain under 4 meV more in the first or 8 meV in the second, and that gain is counted. One that runs out of steps may have up to 50 meV left. The size correction (after Kumagai and Oba) uses a static permittivity of 58. Across a direct gap of only 0.32 eV that permittivity may be too large, and so the correction too small. It may also be unconverged.", "Aligned by the mean electrostatic potential, HSE06's valence-band top lies 0.11 eV below r²SCAN+rVV10's, and its conduction-band bottom 0.03 eV below r²SCAN+rVV10's, whose gap is 0.05 eV with the supercell's settings. Since its bands meet or nearly do, r²SCAN+rVV10's edges needn't be the same states as HSE06's, so whatever rests on them is rough. Unless it is said below, a deep level stays put while those edges move, so its depth changes by that edge's shift.", "The level (+1/0) is shallow: no deeper state of its electron was found by a search that began in PBEsol, and a hydrogen-like model with a calculated band mass of 0.16 free-electron masses binds it by under 0.01 eV.", "At a charge of +1, it has 6 P at 2.77 to 2.80 Å, where La had 6 P at 3.03 Å.", "Where Hf has a partly filled d or f shell, its levels are less sure, since r²SCAN misplaces such a shell. Much of the conduction-band bottom lies on La, whose 4f levels r²SCAN+rVV10 misplaces, so the defect's levels are less sure than usual. At a charge of −1 the extra electrons spread widely from each of the search's usual starting structures that settled in PBEsol, whose conduction band lies too low. So three distorted starting structures were relaxed again at a k-point where that band lies 0.23 eV higher. None gave a settled structure with those electrons localised in the gap. A DX centre isn't ruled out.", "Places off the site weren't searched at a charge of +1, and so small an ion may lie lower at one. With so narrow a gap in r²SCAN the bands are far from parabolic, so the band mass is rough, and so is a shallow level's depth. Only the nearest neighbours are listed, so longer bonds may be left out.", "The remaining notes are on the crystal's structure and ground state.", "The ground state's bands, in r²SCAN+rVV10, touch or overlap only slightly, and that functional can close a real gap."]}, "run_times": {"this_property": ["Our DFT code, r²SCAN single point, 2 runs (2 atoms): 4 s (6×6×6 k-mesh) and 7 s (16×16×16 k-mesh) on 4 vCPUs (AMD EPYC).", "Our DFT code, r²SCAN single point with band energies, 4 runs (2 atoms): from 4 s (9×9×9 k-mesh, bands at 3 k-points) to 6 s (9×9×9 k-mesh, bands at 132 k-points) on 4 vCPUs (AMD EPYC), summing to 20 s.", "Our DFT code, HSE06 single point with band energies, 4 runs (2 atoms, 7×7×7 k-mesh): from 13 s (bands at 2 k-points) to 34 s (bands at 6 k-points) on 16 vCPUs (AMD EPYC), summing to 84 s.", "Our DFT code, r²SCAN DFPT Γ-point phonons, permittivity and Born charges with their ground state (2 atoms, 9×9×9 k-mesh, 14×14×14 k-mesh for the density and further k-points of its own for the field's response): 19 s on 4 vCPUs (AMD EPYC).", "pydefect, finite-size charge corrections, 6 runs: 2 to 3 s each on 4 vCPUs, summing to 14 s.", "Its runs, timed or not, include those on the perfect crystal, and any on an element, but not those behind its hull of competing phases."]}}